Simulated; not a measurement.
{"formula": "Cu2HgGeS4", "space_group": "I-42m", "property": "refractive index and optical absorption", "method": {"name": "r²SCAN by independent particles, moved to HSE06's gap, without excitons, local fields, phonons or spin–orbit coupling", "program": "dft", "known_error": "In our tests on 54 crystals with direct gaps over 1.2 eV, it missed the refractive index measured below the gap by 3% on average, while Abbe numbers were about a quarter too high, and absorption near the edge was often only half the measured."}, "notes": ["The onsets share the error of HSE06's gap. In our tests on 80 compounds of Cu or Ag, HSE06 missed the measured gap by 0.35 eV on average, and was usually too narrow.", "The remaining notes are on the crystal's structure and ground state.", "The ground state's two gaps alone don't show whether spin–orbit coupling has inverted the bands.", "r²SCAN puts Cu's and Ag's filled d levels too high, so such a compound's gap is typically 0.6 to 1.1 eV too narrow, and can close."], "caution": "Some of these results are doubtful; see the notes after them.", "values": {"refractive_index_at_long_wavelengths": 2.93, "electronic_permittivity": 8.58, "refractive_index_at_589_nm": 3.15, "refractive_index_at_589_nm_by_polarisation": {"across c": 3.14, "along c": 3.19}, "birefringence_at_long_wavelengths": 0.076, "birefringence_at_589_nm": 0.051, "abbe_number": null, "onset_of_direct_absorption_at_1_per_μm_eV": 1.11, "onset_above_band_gap_eV": 0.03, "onset_of_direct_absorption_at_10_per_μm_eV": 2.18, "direct_absorption_at_589_nm_per_μm": 9.3, "efficiency_of_an_ideal_solar_cell_0.5_μm_thick_by_direct_absorption_percent": 31.8}, "structure": {"cell": {"a": 5.507, "c": 10.494}, "sites": [["Cu", "4d", 0, 0.5, 0.25], ["Hg", "2a", 0, 0, 0], ["Ge", "2b", 0, 0, 0.5], ["S", "8i", 0.2251, 0.2251, 0.365]], "relaxed_in": "r²SCAN", "starting_structure": "a measured one from the Crystallography Open Database"}, "ground_state": {"method": "r²SCAN", "program": "dft", "energy_above_hull_meV_per_atom": 0, "magnetic_order": "none"}, "notes_on_the_results": {"notes": ["Every transition is moved up by 0.78 eV, which makes the least direct gap 1.09 eV, as in HSE06. That is also its band gap.", "The transition across r²SCAN's least direct gap, at Γ, is allowed: its Kane energy 2|p|²/m is 1.4 eV, as a mean over polarisations (0.00 across c and 4.2 along c). Another strong transition lies only 0.03 eV higher, and isn't counted.", "The polarisations' onsets lie close together: their spread, from where one reaches 1 per μm to where all do, is 0.04 eV.", "Up to 8 eV, the mean ε₂, smoothed, has peaks of 6.1 at 2.8 eV and 10 at 5.2 eV.", "Light of 589 nm lies above the direct gap, so the index there is the real part of a complex one, which we haven't tested and which can change fast with the wavelength. The mean index rises by 0.1928 from 656 to 486 nm, for an Abbe number of 11.2, which doesn't count, since the crystal absorbs at or near those wavelengths.", "Sunlight (AM1.5G) offers 44.4 mA/cm² above the band gap of 1.09 eV, of which a film 500 nm thick on a mirror, with no reflection at its front, absorbs 43.5. With only the radiative loss of a perfect absorber with that gap, a film's efficiency would be 31.8%. That is as uncertain as the absorption near the edge.", "The shift exceeds the gap that it corrects, so the strength of the absorption near the edge is uncertain."]}, "run_times": {"this_property": ["HSE06 single point with band energies (8 atoms, 5×5×5 k-mesh, bands at 2 k-points): 42 s on 16 vCPUs (Intel Xeon).", "r²SCAN single point with independent-particle optics, 2 runs (8 atoms, 200 k-points): 9 s (1 k-point for the optics, 11 empty bands) and 2.8 min (32 empty bands) on 4 vCPUs (AMD EPYC).", "Together these used 23 vCPU-minutes."]}}